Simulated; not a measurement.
{"formula": "CaCu7O12", "space_group": "Im-3", "property": "magnetic ground state among collinear orders", "method": {"name": "r²SCAN", "program": "dft", "known_error": "On oxides and halides that come out as metals without a U in our tests, it told rightly whether a magnet has a net moment or is an antiferromagnet in 25 of 44, and gave moments to 32 of 38 that have no magnetic order. Its competing phases and elements may have used any of our builds. Put on one zero, their energies agreed within 0.13 meV per atom in nine of ten, but about one magnetic run in fifty ended in another state."}, "notes": ["The moments are spins alone, and a site's is that within a sphere whose radius is about 0.4 of its atom's shortest bond.", "A label such as Cu2 counts that element's sites, in the structure's order.", "Without a U, r²SCAN can turn an insulating oxide or halide with moments into a metal.", "r²SCAN can give a metal moments that are too large, or that the real one lacks, and can choose the wrong order."], "caution": "Some of these results are doubtful; see the notes after them.", "structure": {"cell": {"a": 7.213}, "sites": [["Ca", "2a", 0, 0, 0], ["Cu", "6b", 0, 0.5, 0.5], ["Cu", "8c", 0.25, 0.25, 0.25], ["O", "24g", 0, 0.1729, 0.3118]], "relaxed_in": "r²SCAN", "starting_structure": "a calculated one from the Alexandria database"}, "values": {"magnetic_order": "antiferromagnetic", "kind_of_order_is_decided_in_this_method": true, "net_moment_μB_per_formula_unit": 0.0, "site_moments_μB": {"Cu2": [0.56, -0.56]}, "list_of_orders": [{"order": "the ground state's order (spins opposed in all of the Cu2–Cu2 pairs at 3.60 Å)", "energy_meV_per_magnetic_atom": -26}, {"order": "spins opposed in 2/3 of the Cu2–Cu2 pairs at 3.60 Å (0.3 μB on Cu)", "energy_meV_per_magnetic_atom": -1.2}, {"order": "parallel spins on Cu2 (0.4 μB on only 1/4 of the Cu)", "energy_meV_per_magnetic_atom": -1.1}, {"order": "no moments", "energy_meV_per_magnetic_atom": 0}]}, "ground_state": {"method": "r²SCAN", "program": "dft", "energy_above_hull_meV_per_atom": 59}, "notes_on_the_results": {"notes": ["By their coarse meshes of k-points, the list's energies can be several meV off.", "Spins are opposed in all of the Cu2–Cu2 pairs at 3.61 Å and in none at 5.10 Å. The spins form alternating (111) layers, 2.1 Å apart.", "This is the lowest state found from nine collinear starts. The list's distances and energies, per magnetic atom, are from rougher runs with fewer k-points, on the structure relaxed from parallel spins. With the two compared states relaxed and with the full k-points, this state lies 30 meV per magnetic atom below the state without moments. The atoms that count as magnetic here are 4/7 of the Cu."]}}